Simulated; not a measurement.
{"formula": "LiMnH3", "space_group": "Pmmn", "property": "electric field gradients and quadrupole couplings", "method": {"name": "r²SCAN", "program": "dft", "known_error": "In our tests on 74 crystals, none a known magnet or with a U, 83 quadrupole couplings lay typically 10% from the measured ones, but small ones can be far off, and in four salts with nearly degenerate d orbitals Fe's Mössbauer splittings were mostly 1.6 to 3 times too large."}, "notes": ["The gradients are for atoms at rest. Vzz is the tensor's principal value of largest size. A coupling is the size of eQVzz/h, for the isotope's tabulated quadrupole moment Q (Stone, IAEA, INDC(NDS)-0833, 2021). A site's number counts its element's sites in the structure's order.", "The gradients are those of the magnetic state, whose order, uneven filling of the orbitals or slight distortion can give a site a gradient or an asymmetry that the structure's symmetry forbids. Where it makes a site's atoms differ, the largest is given. An NQR line leaves out the hyperfine field of that order, which would split it.", "Our tests had no ²H.", "The remaining notes are on the crystal's structure and ground state.", "r²SCAN can give a metal moments that are too large, or that the real one lacks, and can choose the wrong order."], "caution": "Some of these results are doubtful; see the notes after them.", "values": {"sites": {"Li": {"Vzz_1e21_V_per_m2": 0.08, "asymmetry": 0.94, "isotope": "7Li", "quadrupole_coupling_size_MHz": 0.081, "highest_NQR_line_MHz": 0.046}, "Mn": {"Vzz_1e21_V_per_m2": 2.7, "asymmetry": 0.63, "Vzz_axis": "along c (towards a neighbouring H)", "isotope": "55Mn", "quadrupole_coupling_size_MHz": 21.6, "highest_NQR_line_MHz": 6.07}, "H1": {"Vzz_1e21_V_per_m2": 0.66, "asymmetry": 0.36, "isotope": "2H", "quadrupole_coupling_size_MHz": 0.046, "highest_NQR_line_MHz": 0.038}, "H2": {"Vzz_1e21_V_per_m2": -0.35, "asymmetry": 0.27, "isotope": "2H", "quadrupole_coupling_size_MHz": 0.024, "highest_NQR_line_MHz": 0.02}}}, "structure": {"origin_choice": 2, "cell": {"a": 2.867, "b": 4.479, "c": 5.527}, "sites": [["Li", "2a", 0.25, 0.25, 0.1096], ["Mn", "2b", 0.25, 0.75, 0.4094], ["H", "2b", 0.25, 0.75, 0.0966], ["H", "4e", 0.25, 0.0133, 0.6468]], "relaxed_in": "r²SCAN", "starting_structure": "a calculated one from the Alexandria database"}, "ground_state": {"method": "r²SCAN", "program": "dft", "energy_above_hull_meV_per_atom": 0, "magnetic_order": "ferromagnetic", "kind_of_order_is_decided_in_this_method": false}, "notes_on_the_results": {"notes": ["By Löwdin's projections, Mn's d orbitals hold 5.84 electrons, and dxy + dx²−y² − (dxz + dyz)/2 − dz² is +0.17, with z along the axis of Vzz. These counts move charge from anions to cations, so they compare only between sites with like neighbours, and to about 0.03 electron. A positive imbalance makes Vzz more positive, but uneven p orbitals, which aren't counted, often outweigh it.", "At Li, H1 and H2, a coarser mesh of k-points may change the gradient by up to a quarter, or by 0.04 × 10²¹ V/m² where it is small.", "Where the asymmetry is near 1, Vzz's sign and axis say little.", "The remaining notes are on the crystal's structure and ground state.", "The magnetic order is undecided, since the lowest states are too close to rank with confidence."]}, "run_times": {"this_property": ["r²SCAN single point with electric field gradients, 2 runs (10 atoms, spin-polarised): 37 s (2,560 k-points) and 84 s (5,460 k-points) on 16 vCPUs (Intel Xeon).", "r²SCAN single point (10 atoms, 1,248 k-points, spin-polarised): 10 s on 16 vCPUs (AMD EPYC).", "Together these used 35 vCPU-minutes."]}}